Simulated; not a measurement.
{"formula": "NaZn(SO4)F", "space_group": "C2/c", "property": "band gap", "method": {"name": "HSE06, without phonons or spin–orbit coupling, but for the values that name the coupling", "program": "dft"}, "notes": ["HSE06's band edges were sought on its k-mesh, at points where the ground state's bands lie at or near their edges, and where its own levels pointed to a narrower gap. So a place that symmetry doesn't fix is usually taken from those bands, and is only rough.", "Coordinates of k are in the reciprocal axes of the conventional cell."], "values": {"band_gap_eV": 6.66, "gap_type": "indirect", "valence_top_at": "near k = (0.4, 0, −0.38)", "conduction_bottom_at": "Γ", "least_direct_gap_eV": 6.74, "least_direct_gap_at": "Γ", "band_gap_with_spin_orbit_eV": 6.66}, "structure": {"cell": {"a": 6.638, "b": 8.617, "c": 7.083, "beta": 114.08}, "sites": [["Na", "4e", 0, 0.3356, 0.25], ["Zn", "4a", 0, 0, 0], ["S", "4e", 0, 0.6799, 0.25], ["O", "8f", 0.1067, 0.2216, 0.6446], ["O", "8f", 0.1654, 0.4218, 0.9054], ["F", "4e", 0, 0.0852, 0.25]], "relaxed_in": "r²SCAN", "starting_structure": "a calculated one from the Materials Project"}, "ground_state": {"method": "r²SCAN", "program": "dft", "energy_above_hull_meV_per_atom": 0, "band_gap_eV": 5.32, "magnetic_order": "none"}, "notes_on_the_results": {"notes": ["Spin–orbit coupling doesn't change the gap in r²SCAN on this structure, and so is taken not to change HSE06's."], "on_the_method": {"known_error": "In our tests on 19 crystals other than halides to which it gave over 6 eV, HSE06 missed the measured gap, mostly an edge of absorption, by 0.65 eV on average, and was usually too narrow."}}, "run_times": {"this_property": ["HSE06 single point with band energies (16 atoms, 30 k-points, bands at 6 k-points): 17 s on 16 vCPUs (AMD EPYC).", "r²SCAN+SOC single point with band energies (16 atoms, 48 k-points, with a search for the band edges over many further k-points): 17 s on 16 vCPUs (AMD EPYC).", "Together these used 9.1 vCPU-minutes.", "Of these, the runs added for a study of the band edges with spin–orbit coupling (methods run: r²SCAN+SOC) used 4.5 vCPU-minutes.", "A calculation may also rest on runs that weren't added for it."]}}